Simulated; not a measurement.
{"formula": "CsW2O6", "space_group": "I4_1/amd", "property": "magnetic ground state among collinear orders", "method": {"name": "r²SCAN+U (U = 3 eV on W)", "program": "dft", "known_error": "On oxides and halides with a U in our tests, it told rightly whether a magnet has a net moment or is an antiferromagnet in 158 of 184, missed measured ordered moments by 0.3 μB on average, and gave an order to 10 of 11 that really have none. Its competing phases and elements may have used one too. Put on one zero, their energies agreed within 0.13 meV per atom in nine of ten, but about one magnetic run in fifty ended in another state."}, "notes": ["The moments are spins alone, and a site's is that within a sphere whose radius is about 0.4 of its atom's shortest bond.", "The values with spin–orbit coupling rest on a further run, with no atom moved and the spins started along c. All the others leave it out.", "The polarisation is averaged over about 0.1 eV.", "With a U, an order of the d orbitals can distort a crystal far more than it really does."], "caution": "Some of these results are doubtful; see the notes after them.", "structure": {"origin_choice": 2, "cell": {"a": 7.339, "c": 10.262}, "sites": [["Cs", "4a", 0, 0.75, 0.125], ["W", "8d", 0, 0, 0.5], ["O", "8e", 0, 0.25, 0.1913], ["O", "16g", 0.3143, 0.5643, 0.875]], "relaxed_in": "r²SCAN+U (U = 3 eV on W)", "starting_structure": "a calculated one from the Materials Project"}, "values": {"magnetic_order": "ferromagnetic", "kind_of_order_is_decided_in_this_method": true, "net_moment_μB_per_formula_unit": 1.0, "magnetisation_T": 0.084, "site_moments_μB": {"W": 0.26}, "spin_polarisation_at_fermi_level_percent": 100, "whole_band_gap_of_the_insulating_spin_eV": 3.6, "with_spin_orbit": {"sizes_of_spin_moments_μB": {"W": 0.23}, "net_spin_moment_μB_per_formula_unit": 0.87}, "without_it_on_the_same_k_points": {"sizes_of_spin_moments_μB": {"W": 0.26}, "net_spin_moment_μB_per_formula_unit": 1.0}, "list_of_orders": [{"order": "parallel spins", "energy_meV_per_magnetic_atom": 0}, {"order": "spins opposed in half of the W–W pairs at 3.65 Å, all at 3.67 Å and all at 6.31 Å", "energy_meV_per_magnetic_atom": 22}, {"order": "spins opposed in 1/4 of the W–W pairs at 3.65 Å, half at 3.67 Å and half at 6.31 Å", "energy_meV_per_magnetic_atom": 26}, {"order": "spins opposed in 3/4 of the W–W pairs at 3.65 Å, half at 3.67 Å and half at 6.31 Å", "energy_meV_per_magnetic_atom": 53}]}, "ground_state": {"method": "r²SCAN+U", "program": "dft", "energy_above_hull_meV_per_atom": 9}, "notes_on_the_results": {"notes": ["By their coarse meshes of k-points, the list's energies can be several meV off.", "The crystal's relaxation began in space group Fd-3m with 18 atoms in the primitive cell, and didn't keep that symmetry.", "The lowest calculated mixture of competing phases rests on the fitted energy of W, with which that metal's compounds are usually off by 0.1 eV for each of its atoms, and seldom by over 0.3. Alloys and other metal-rich compounds of W are left out in r²SCAN+U, and one of them might lower the mixture.", "The pairs that O bridges at over 140° are W–O–W at 3.65 Å (142°) and 3.67 Å (144°).", "This is the lowest state found from eight collinear starts. The list's distances and energies, per W, are from rougher runs with fewer k-points, on the structure relaxed from parallel spins. With the two compared states relaxed and with the full k-points, the best other state lies 18.4 meV per W higher. The list leaves out further states, from +58 up.", "The electrons with a U may settle in several states, and this is the lowest that a search found in this cell. The orbitals with a U have less symmetry than the starting structure, and the atoms were free to follow. A run that starts from free atoms' orbitals, with high parallel spins, ends instead in another metallic state. That lies 8 meV per atom above the lowest state that a search of the orbitals finds, with both on a starting guess that a learned potential had relaxed and DFT hadn't.", "It is a half-metal, with its gap in the minority spin.", "The crystal comes out as a metal with its U, which suits insulators: a U favours moments, and an order of charges or orbitals that would open a gap can be missed."]}}